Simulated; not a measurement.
{"formula": "In2S3", "space_group": "Cm", "property": "orbital make-up of the electronic states", "method": {"name": "r²SCAN+rVV10, with Löwdin's projections of the states", "program": "our DFT code", "known_error": "In our tests on 61 crystals, our DFT code and VASP agreed within 0.05 eV on a centre and 1 point on a share nine times in ten, but another choice of orbitals often changes a share by 10 to 60% of itself, and typically moves a centre by 0.1 eV, or by 0.3 for an early metal's d and 0.7 for a metal's p."}, "notes": ["Our DFT code projects the states on free atoms' orbitals, made orthogonal by Löwdin's method, and our own script averages over energy, so counts and shares are approximate.", "A shell's centre is the mean energy of the middle 80% of its filled states, over all its element's atoms, and its marks are the means around their 10% and 90% points. Its count includes its share of the bonds, so a formally empty shell has one too.", "Energies are from the valence-band top, and states are counted down to −17 eV. A shell may have gaps between its marks, so its centre is a mean and needn't be a level. Weight in a distant band can pull a mark far out, and the centre too.", "The shares of the highest filled and the lowest empty state are means over any states that are degenerate with them. Those within 0.3 eV can differ, since a flatter band nearby can outweigh that state.", "The rest of the states lies in shells that aren't named, such as most elements' outer s, or in no orbital, as between the atoms.", "These states are calculated without spin–orbit coupling, which would split In 5p.", "The remaining notes are on the crystal's structure and ground state.", "The gap in r²SCAN+rVV10 is typically 20 to 30% too narrow, by our tests."], "structure": {"cell": {"a": 6.677, "b": 3.782, "c": 9.303, "beta": 104.37}, "sites": [["In", "2a", 0, 0, 0], ["In", "2a", 0.182, 0, 0.5982], ["S", "2a", 0.3723, 0, 0.1347], ["S", "2a", 0.5312, 0, 0.799], ["S", "2a", 0.8062, 0, 0.4641]], "relaxed_in": "r²SCAN+rVV10", "starting_structure": "a calculated one from the Alexandria database"}, "values": {"filled_shells": {"In 5s": {"electrons_per_atom": 0.9, "centre_eV": -5.73, "lower_mark_eV": -12.5, "upper_mark_eV": -3.1}, "In 5p": {"electrons_per_atom": 1.5, "centre_eV": null, "lower_mark_eV": null, "upper_mark_eV": -1.4}, "S 3p": {"electrons_per_atom": 4.6, "centre_eV": -2.1, "lower_mark_eV": -4.9, "upper_mark_eV": -0.5}}, "shares_within_0.3_eV_of_the_valence_band_top_percent": {"S 3p": 96, "In 5p": 1, "the rest": 3}, "shares_within_0.3_eV_of_the_conduction_band_bottom_percent": {"In 5s": 41, "S 3p": 33, "In 5p": 19, "the rest": 6}, "shares_of_the_highest_filled_state_percent": {"S 3p": 97, "the rest": 3}, "shares_of_the_lowest_empty_state_percent": {"In 5s": 43, "S 3p": 34, "In 5p": 17, "the rest": 6}}, "ground_state": {"method": "r²SCAN+rVV10", "program": "our DFT code", "energy_above_hull_meV_per_atom": 27, "magnetic_order": "none"}, "notes_on_the_results": {"notes": ["Part of In 5p lies far down, among the s bands, which pull its lower mark down to −12.7 eV, and can pull its centre too, which comes out at −5.69 eV, so neither is given as a value.", "The remaining notes are on the crystal's structure and ground state.", "The crystal lies 27 meV per atom above another structure of this formula, a measured one (COD 4000813) in space group I4_1/amd."]}, "run_times": {"this_property": ["Our DFT code, r²SCAN+rVV10 single point with density of states (5 atoms, 8×8×8 k-mesh, 17×17×17 k-mesh for the density of states): 32 s on 16 vCPUs (AMD EPYC)."]}}